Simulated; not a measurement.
{"formula": "Ag4MgO6", "space_group": "R-3m", "property": "effective masses", "method": {"name": "r²SCAN without spin–orbit coupling or phonons, as the bare bands' conductivity masses, averaged over each edge's carriers at 300 K", "program": "The DFT code and BoltzTraP2 26.3.1", "known_error": "We have no test on the edges of a gap that may lie between d levels, whose masses depend strongly on the functional."}, "notes": ["A carrier's mass is the harmonic mean over directions.", "The distance to the next band is the least at one k-point, among the states within 0.1 eV of the edge.", "Coordinates of k are in the reciprocal axes of the conventional cell."], "caution": "Some of these results are doubtful; see the notes after them.", "values": {"electron_mass_mₑ": 1.3, "electron_masses_by_direction_mₑ": {"in the ab plane": 1.1, "along c": 1.9}, "electron_density_of_states_mass_mₑ": 4.3, "effective_density_of_conduction_states_at_300_K_per_cm3": 2.2e+20, "conduction_bottom_at": "zone-boundary point k = (0, 0.5, 1)", "distance_to_the_next_conduction_band_eV": 0.59, "hole_mass_mₑ": 2.5, "hole_masses_by_direction_mₑ": {"in the ab plane": 2.0, "along c": 5.6}, "hole_density_of_states_mass_mₑ": 5.1, "effective_density_of_valence_states_at_300_K_per_cm3": 2.9e+20, "valence_top_at": "Γ", "distance_to_the_next_valence_band_eV": 0.0}, "structure": {"cell": {"a": 6.737, "c": 13.396}, "sites": [["Ag", "3a", 0, 0, 0], ["Ag", "9e", 0.5, 0, 0], ["Mg", "3b", 0, 0, 0.5], ["O", "18h", 0.1371, 0.8629, 0.6004]], "relaxed_in": "r²SCAN", "starting_structure": "a calculated one from the Materials Project"}, "ground_state": {"method": "r²SCAN", "program": "dft", "energy_above_hull_meV_per_atom": 88, "magnetic_order": "none"}, "notes_on_the_results": {"notes": ["Two bands meet at the valence top, to within 5 meV.", "The gap of these bands, 0.13 eV, is well under HSE06's with spin–orbit coupling, 0.97, so their edges may be other states than the real ones, or have other shapes.", "The remaining notes are on the crystal's structure and ground state.", "In r²SCAN, a gap as narrow as this crystal's is often half the real one, or less."]}, "run_times": {"this_property": ["r²SCAN single point with band energies (11 atoms, 175 k-points, bands at 44 k-points): 14 s on 4 vCPUs (AMD EPYC).", "r²SCAN single point with band energies, 4 runs (11 atoms, 175 k-points): from 11 s (bands at 257 k-points) to 16 s (bands at 276 k-points) on 16 vCPUs (AMD EPYC), summing to 56 s.", "BoltzTraP2, band interpolation and Boltzmann transport (11 atoms, 3 bands, 537 irreducible k-points): 6 s on 4 vCPUs (AMD EPYC).", "Together these used 16 vCPU-minutes."]}}